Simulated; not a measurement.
{"formula": "V4W3Mo4", "space_group": "I4/mmm", "property": "relaxed structure and formation energy", "method": {"name": "r²SCAN", "program": "dft", "known_error": "On alloys and other crystals with few anions or none in our tests, it missed measured formation enthalpies by 0.05 eV per atom and volumes by 1.5% on average. Its competing phases and elements may have used any of our builds. Put on one zero, their energies agreed within 0.13 meV per atom in nine of ten, but about one magnetic run in fifty ended in another state."}, "notes": ["A learned potential took the relaxation's first steps, and DFT finished it. No distortion of lower symmetry was looked for, except any that an order of spins or orbitals brings, so the crystal may be unstable against one.", "The values with spin–orbit coupling rest on a further run, with no atom moved. All the others leave it out.", "The hull is built from a list of measured and predicted phases of these elements, in the same method. Most of those were relaxed by a learned potential and then loosely by DFT, which in a few left the potential's cell as it was.", "In our tests the cohesive energies of 22 transition metals missed by 0.4 eV per atom on average, and a compound carries its elements' errors in proportion.", "The states at the Fermi level are averaged over about 0.1 eV.", "A label such as V1 counts that element's sites, in the structure's order.", "The formation energy is relative to bcc V, bcc W and bcc Mo."], "values": {"formation_energy_eV_per_atom": -0.102, "energy_above_hull_meV_per_atom": 18, "cohesive_energy_eV_per_atom": 6.02, "band_gap_eV": 0.0, "states_at_fermi_level_per_eV_per_atom": 0.56, "unenhanced_sommerfeld_coefficient_mJ_per_K2_per_mol_of_atoms": 1.31, "density_g_per_cm3": 11.62, "volume_Å3_per_atom": 14.8, "magnetic_order": "none", "formation_energy_with_spin_orbit_eV_per_atom": -0.095, "band_gap_with_spin_orbit_eV": 0.0, "states_at_fermi_level_with_spin_orbit_per_eV_per_atom": 0.56, "dimensions_of_bonding": 3, "is_polar": false, "nearest_neighbours_Å": {"V–V": 2.65, "V–Mo": 2.66, "V–W": 2.68, "W–Mo": 2.7}, "neighbours": {"V1": "5 Mo (4 at 2.66 and 1 at 3.12 Å), 5 W (4 at 2.68 and 1 at 3.10 Å) and 4 V at 3.10 Å", "V2": "8 V (4 at 2.65 and 4 at 3.10 Å), 5 Mo (4 at 2.66 and 1 at 3.01 Å) and 1 W at 3.08 Å", "W1": "8 Mo at 2.71 Å, 4 W at 3.10 Å and 2 V at 3.10 Å", "W2": "5 V (4 at 2.68 and 1 at 3.08 Å), 5 Mo (4 at 2.70 and 1 at 3.06 Å) and 4 W at 3.10 Å", "Mo1": "6 V (4 at 2.66, 1 at 3.01 and 1 at 3.12 Å), 4 W at 2.70 Å and 4 Mo at 3.10 Å", "Mo2": "4 V at 2.66 Å, 5 W (4 at 2.71 and 1 at 3.06 Å) and 5 Mo (4 at 3.10 and 1 at 3.19 Å)"}, "lowest_mixture_of_other_formulas": [{"formula": "V2Mo3", "space_group": "R-3m", "share_of_atoms": 0.455, "formation_energy_eV_per_atom": -0.137, "structure_is_from": "Alexandria"}, {"formula": "VW2", "space_group": "I4/mmm", "share_of_atoms": 0.273, "formation_energy_eV_per_atom": -0.096, "structure_is_from": "OQMD"}, {"formula": "VWMo", "space_group": "I4mm", "share_of_atoms": 0.273, "formation_energy_eV_per_atom": -0.117, "structure_is_from": "OQMD"}], "energy_above_that_mixture_meV_per_atom": 18}, "structure": {"cell": {"a": 3.097, "c": 33.943}, "sites": [["V", "4e", 0, 0, 0.0914], ["V", "4e", 0, 0, 0.2721], ["W", "2a", 0, 0, 0], ["W", "4e", 0, 0, 0.3629], ["Mo", "4e", 0, 0, 0.1835], ["Mo", "4e", 0, 0, 0.453]], "relaxed_in": "r²SCAN", "before_relaxation": {"source": "a calculated one from the Alexandria database", "space_group": "I4/mmm", "cell": {"a": 3.112, "c": 34.146}, "sites": [["V", "4e", 0, 0, 0.0913], ["V", "4e", 0, 0, 0.2719], ["W", "2a", 0, 0, 0], ["W", "4e", 0, 0, 0.3629], ["Mo", "4e", 0, 0, 0.1835], ["Mo", "4e", 0, 0, 0.4529]]}}, "notes_on_the_results": {"notes": ["Another structure of this formula, one from Alexandria in space group C2/m, lies 3 meV per atom below the crystal, which counts as a tie, and has nearly the same volume.", "No lower state came from starting with parallel or opposed spins."]}, "run_times": {"relaxation_and_ground_state": ["The learned potential PET-OMat, first guess at the structure, which DFT may not use (11 atoms): 8 s on 4 vCPUs (AMD EPYC).", "r²SCAN single point, 9 runs (11 atoms): from 4 s (256 k-points, light settings) to 16 s (256 k-points, spin-polarised, light settings) on 4 vCPUs (AMD EPYC), summing to 85 s.", "r²SCAN single point, 2 runs (22 atoms, 128 k-points, spin-polarised, light settings): 16 to 29 s each on 16 vCPUs (Intel Xeon).", "r²SCAN relaxation (11 atoms, 288 k-points, 5 steps): 11 s on 16 vCPUs (Intel Xeon).", "r²SCAN single point with band energies (11 atoms, 324 k-points, bands at 151 k-points): 7 s on 16 vCPUs (AMD EPYC).", "r²SCAN single point with density of states (11 atoms, 121 k-points, 968-point k-mesh for the density of states): 9 s on 4 vCPUs (AMD EPYC).", "r²SCAN+SOC single point with density of states (11 atoms, 121 k-points, 968-point k-mesh for the density of states): 20 s on 16 vCPUs (Intel Xeon).", "Together these used 29 vCPU-minutes."]}}